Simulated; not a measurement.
{"formula": "FrAm(SO4)2", "space_group": "P-1", "property": "Bader charges", "method": {"name": "r²SCAN, with Bader's analysis of the density", "program": "our DFT code", "known_error": "In our tests on over 100 crystals, our DFT code's and VASP's mean charges of an element differed by 0.01 e in the median, and by about 0.3 e at most, in perchlorates, where our DFT code's match a calculation with all the electrons."}, "notes": ["A Bader charge is not an oxidation state: in a salt it's usually smaller, and in an alloy it also counts how the atoms share the space.", "Our own script averages the atoms' charges, and gives any maximum of the density on a bond between two like atoms of a non-metal or metalloid to those atoms.", "The values leave out spin–orbit coupling.", "The remaining notes are on the crystal's structure and ground state.", "Nearly all the compounds of Am and Fr from which the hull is built are copies of like elements' compounds, so a missing competing phase is likelier than usual.", "A partly filled 5f shell has several states in r²SCAN, and a calculation can end in one that is up to 0.1 eV per atom above the lowest, with another gap and another ranking of the magnetic orders. An order of the 5f electrons can distort a crystal far more here than it really does: in our tests it strained a cubic one by 3.5%. In our tests against measurement, r²SCAN bound trivalent americium too weakly, by about 0.8 eV for each Am atom, and tetravalent by 0.4. So it can make americium divalent where it really isn't.", "The ground state's moments on americium are the spins alone, without the orbital moments that spin–orbit coupling brings. In trivalent americium, the usual kind, the orbital moment cancels the spin, so americium may really have no moment.", "r²SCAN puts the filled 5f levels of americium too high and the empty ones too low, so the real gap may be much wider than r²SCAN's, as it was by 1.5 to 2 eV in our tests of three dioxides.", "The ground state's two gaps alone don't show whether spin–orbit coupling has inverted the bands.", "With spin–orbit coupling a gap in r²SCAN is usually too narrow, unless the bands are inverted, so it needn't be nearer the real one than the gap without.", "r²SCAN can choose the wrong magnetic order, or give one to a crystal that really has none."], "caution": "The crystal's structure or ground state is in some doubt; see the notes after the results.", "values": {"mean_charges_e": {"Fr": 0.95, "Am": 2.29, "S": 4.09, "O": -1.43}, "mean_basin_volumes_Å3": {"Fr": 41.7, "Am": 18.7, "S": 3.6, "O": 17.9}}, "structure": {"cell": {"a": 5.227, "b": 5.317, "c": 9.126, "alpha": 90.33, "beta": 90.28, "gamma": 117.83}, "sites": [["Fr", "1a", 0, 0, 0], ["Am", "1b", 0, 0, 0.5], ["S", "2i", 0.3483, 0.6601, 0.2847], ["O", "2i", 0.123, 0.3847, 0.3432], ["O", "2i", 0.3029, 0.8943, 0.349], ["O", "2i", 0.3337, 0.6606, 0.1259], ["O", "2i", 0.3626, 0.299, 0.6652]], "relaxed_in": "r²SCAN", "starting_structure": "a guess, made by putting other elements into another crystal's structure, with its cell estimated from like compounds, by learned potentials and a fit to DFT's volumes"}, "ground_state": {"method": "r²SCAN", "program": "our DFT code", "energy_above_hull_meV_per_atom": 0, "magnetic_order": "ferromagnetic", "kind_of_order_is_decided_in_this_method": false}, "notes_on_the_results": {"notes": ["The basins leave out 6% of the cell, where the density is under 0.001 electrons per bohr³.", "The remaining notes are on the crystal's structure and ground state.", "The crystal's relaxation began in space group P-3 with 12 atoms in the primitive cell, and didn't keep that symmetry.", "The magnetic order is undecided, since the lowest states are too close to rank with confidence."]}, "run_times": {"this_property": ["Our DFT code, r²SCAN single point with Bader charges (12 atoms, 168 k-points, spin-polarised): 60 s on 16 vCPUs (Intel Xeon)."]}}